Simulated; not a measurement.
{"material": "amorphous Ti₁O₁.₇₁N₀.₁₉ on InGaP₂", "family": "amorphous insulators on silicon, germanium and other cubic channels", "design": {"channel": "InGaP2", "host": "Ti", "guest": "Ti", "share": 0.5, "nitrogen": 0.1}, "what": "one periodic stack of amorphous Ti₁O₁.₇₁N₀.₁₉ and InGaP₂(001), with two interfaces", "formula": "Ga24In24Ti46N10O89P40", "method": "A stack is periodic, with two abrupt interfaces on InGaP₂(001), and has no native oxide, interlayer, hydrogen or fixed charge. Both of the channel's faces end in Ga and In. The insulator has just enough extra anions to take the electrons of the faces' cut bonds. The channel is an unstrained, ordered cell of eight atoms, and not a random alloy. The insulator was melted and quenched between the faces by the learned potential PET-MAD, with every mass set to 25 u, under restraints that keep the channel whole, its back bonds free of anions, the anions apart and the film unpolarised. Then r²SCAN relaxed it for up to about eight steps at one k-point, with the channel's inner planes held, and lined up the two sides by the potentials at their atoms. The insulator's edges are medians over 6 cells of the glass alone, which PET-MAD quenched and r²SCAN relaxed. They are from PBE0 with 1/ε∞ of exact exchange, in one snapshot of PET-MAD's zero-point and 300 K vibrations. The channel's edges are HSE06's at r²SCAN's lattice, with the valence edge raised as spin–orbit coupling raises r²SCAN's. The code is our DFT code, but for the channel's lattice and spin–orbit shift and the glass's ε∞, which are VASP's.", "check_against_measurements": {"summary": "This method failed its check, against internal photoemission from one group on 12 channels and photoemission from seven groups on silicon. Between channels, a change in the insulator's conduction edge over the channel's valence edge was 0.68 eV off (root mean square), where 0.5 was allowed and predicting no change gives 0.70. A change of insulator was 0.69 eV off for electrons, against 0.64, and 0.87 for holes, against 0.92. Without silica, both were about twice as far off as predicting no change. Against internal photoemission, the conduction edges of insulators other than silica lay 0.5 eV too low on silicon, on average, and 0.5 eV too high on germanium. Barriers for holes were 0.7 eV too high on average, and Al₂O₃'s and HfO₂'s on silicon 0.9 to 2.3 eV too high. Nine of the alloy channels weren't compared, SiGe among them. The channel's gap, which the barrier for electrons subtracts, is unchecked, as are the density, the permittivity and the bonds.", "properties": {}}, "caveats": ["The potential feels no long-range field, and it sets where the ions near the interface end up, and so the interface's dipole. Melting eight pairs again in r²SCAN moved their mean barriers by up to 0.7 eV, and the standard errors leave that out.", "A stack has a gap if r²SCAN gives it over 0.3 eV at its one k-point. The others are averaged in, and the mean is unsound if they are the majority.", "By our own rule, a cell is partly crystallised if its cations' strongest Bragg peak is over half a perfect crystal's. Glassy ones have 0.15 to 0.4 of it, and some lie between.", "The hybrid's gaps of these glasses can miss those of real films by about 2 eV either way. Silica's is 9.9 eV against a measured 8.9 (Afanas'ev and Stesmans, 2000)."], "this_stack": {"electron_barrier_ev": 0.286, "hole_barrier_ev": 1.883, "r2scan_gap_at_one_k_point_ev": 1.366}, "mean_of_all_stacks": {"electron_barrier_ev": 0.315, "hole_barrier_ev": 1.855, "percent_with_a_gap": 100.0}, "partly_crystallised": false, "strongest_bragg_peak_of_the_cations": 0.179, "mean_atom_of_the_channel_faces": {"bonds_to_insulator_anions": 2.312, "bonds_to_insulator_cations": 0.062, "bonds_along_the_face": 0.0, "share_with_under_four_bonds": 0.0}, "largest_force_left_ev_angstrom": 0.09, "quench_ps": 14.4, "structure_from_learned_potential": {"lattice_angstrom": [[11.355, 0.0, 0.0], [0.0, 11.355, 0.0], [0.0, 0.0, 30.115]], "sites_fractional": [["Ga", 0.9676, 0.0126, 0.4743], ["In", 0.2812, 0.2727, 0.4758], ["Ga", 0.0131, 0.4815, 0.4579], ["In", 0.2328, 0.7593, 0.4767], ["Ga", 0.4989, 0.9556, 0.4666], ["In", 0.7601, 0.3, 0.476], ["Ga", 0.4671, 0.5183, 0.469], ["In", 0.7974, 0.7594, 0.4796], ["P", 0.1277, 0.3514, 0.4172], ["P", 0.3944, 0.1201, 0.4265], ["P", 0.1012, 0.8858, 0.4286], ["P", 0.368, 0.6446, 0.4215], ["P", 0.6014, 0.3885, 0.4279], ["P", 0.8631, 0.1382, 0.4257], ["P", 0.6312, 0.8481, 0.4257], ["P", 0.8901, 0.6226, 0.4229], ["Ga", 0.9943, 0.2427, 0.3759], ["In", 0.2479, 0.0018, 0.38], ["Ga", 0.0027, 0.7525, 0.3777], ["In", 0.249, 0.5002, 0.3764], ["Ga", 0.4997, 0.2473, 0.378], ["In", 0.7444, 0.9971, 0.3783], ["Ga", 0.4999, 0.748, 0.3763], ["In", 0.7471, 0.5016, 0.3776], ["P", 0.1144, 0.125, 0.3299], ["P", 0.3856, 0.375, 0.3299], ["P", 0.1144, 0.625, 0.3299], ["P", 0.3856, 0.875, 0.3299], ["P", 0.6144, 0.125, 0.3299], ["P", 0.8856, 0.375, 0.3299], ["P", 0.6144, 0.625, 0.3299], ["P", 0.8856, 0.875, 0.3299], ["Ga", 0.0, 0.0, 0.2828], ["In", 0.25, 0.25, 0.2828], ["Ga", 0.0, 0.5, 0.2828], ["In", 0.25, 0.75, 0.2828], ["Ga", 0.5, 0.0, 0.2828], ["In", 0.75, 0.25, 0.2828], ["Ga", 0.5, 0.5, 0.2828], ["In", 0.75, 0.75, 0.2828], ["P", 0.1144, 0.375, 0.2357], ["P", 0.3856, 0.125, 0.2357], ["P", 0.1144, 0.875, 0.2357], ["P", 0.3856, 0.625, 0.2357], ["P", 0.6144, 0.375, 0.2357], ["P", 0.8856, 0.125, 0.2357], ["P", 0.6144, 0.875, 0.2357], ["P", 0.8856, 0.625, 0.2357], ["Ga", 0.0, 0.25, 0.1885], ["In", 0.25, 0.0, 0.1885], ["Ga", 0.0, 0.75, 0.1885], ["In", 0.25, 0.5, 0.1885], ["Ga", 0.5, 0.25, 0.1885], ["In", 0.75, 0.0, 0.1885], ["Ga", 0.5, 0.75, 0.1885], ["In", 0.75, 0.5, 0.1885], ["P", 0.1144, 0.125, 0.1414], ["P", 0.3856, 0.375, 0.1414], ["P", 0.1144, 0.625, 0.1414], ["P", 0.3856, 0.875, 0.1414], ["P", 0.6144, 0.125, 0.1414], ["P", 0.8856, 0.375, 0.1414], ["P", 0.6144, 0.625, 0.1414], ["P", 0.8856, 0.875, 0.1414], ["Ga", 0.0023, 0.9947, 0.0939], ["In", 0.2489, 0.2513, 0.0962], ["Ga", 0.005, 0.4993, 0.0947], ["In", 0.253, 0.7455, 0.0907], ["Ga", 0.5051, 0.9964, 0.0948], ["In", 0.7546, 0.2449, 0.094], ["Ga", 0.5028, 0.505, 0.0931], ["In", 0.7556, 0.7445, 0.0916], ["P", 0.1227, 0.3789, 0.0474], ["P", 0.387, 0.1256, 0.0517], ["P", 0.1128, 0.8715, 0.0424], ["P", 0.3944, 0.6257, 0.0406], ["P", 0.6309, 0.3852, 0.0476], ["P", 0.8865, 0.1138, 0.0464], ["P", 0.6178, 0.875, 0.0466], ["P", 0.9038, 0.623, 0.0442], ["Ga", 0.0087, 0.2436, 0.0064], ["In", 0.2497, 0.0103, 0.0035], ["Ga", 0.0022, 0.7535, 0.9885], ["In", 0.2857, 0.4672, 0.9966], ["Ga", 0.5122, 0.2478, 0.0116], ["In", 0.7718, 0.9688, 0.9974], ["Ga", 0.4995, 0.7697, 0.9913], ["In", 0.7854, 0.4828, 0.9969], ["N", 0.293, 0.9765, 0.5942], ["Ti", 0.2242, 0.8179, 0.5865], ["Ti", 0.7731, 0.9904, 0.6635], ["O", 0.3806, 0.2673, 0.7974], ["Ti", 0.0518, 0.8323, 0.6855], ["O", 0.2821, 0.1215, 0.523], ["O", 0.6212, 0.0001, 0.6406], ["O", 0.5274, 0.9907, 0.9085], ["O", 0.1707, 0.2107, 0.7514], ["O", 0.9236, 0.3736, 0.4952], ["O", 0.6231, 0.4267, 0.9204], ["O", 0.1422, 0.0188, 0.8038], ["O", 0.8295, 0.0741, 0.8341], ["O", 0.9173, 0.2914, 0.8056], ["Ti", 0.6606, 0.4899, 0.867], ["N", 0.2524, 0.5762, 0.6634], ["Ti", 0.4612, 0.3959, 0.9171], ["O", 0.0764, 0.1275, 0.6831], ["Ti", 0.6282, 0.5961, 0.6554], ["O", 0.1203, 0.211, 0.5866], ["O", 0.5888, 0.8464, 0.5618], ["O", 0.4869, 0.0891, 0.5902], ["Ti", 0.1401, 0.0667, 0.5587], ["O", 0.5527, 0.6035, 0.5969], ["O", 0.5489, 0.041, 0.516], ["O", 0.7569, 0.5851, 0.7063], ["O", 0.9572, 0.1694, 0.907], ["O", 0.328, 0.7117, 0.7273], ["Ti", 0.3842, 0.9071, 0.9181], ["O", 0.5752, 0.2971, 0.7271], ["Ti", 0.7491, 0.2764, 0.5885], ["O", 0.8379, 0.147, 0.6473], ["O", 0.8155, 0.4164, 0.8602], ["O", 0.0749, 0.7127, 0.9353], ["N", 0.3649, 0.9023, 0.7852], ["O", 0.4875, 0.2218, 0.9006], ["O", 0.6554, 0.9417, 0.8009], ["Ti", 0.6422, 0.0027, 0.578], ["Ti", 0.3485, 0.5514, 0.7143], ["Ti", 0.7097, 0.2587, 0.6933], ["O", 0.7174, 0.1001, 0.7109], ["Ti", 0.9786, 0.6884, 0.7882], ["O", 0.6327, 0.7418, 0.6753], ["Ti", 0.9322, 0.8952, 0.5688], ["O", 0.9974, 0.6087, 0.8474], ["O", 0.7388, 0.2281, 0.8913], ["Ti", 0.5495, 0.2622, 0.7846], ["O", 0.6601, 0.3031, 0.6384], ["O", 0.0195, 0.7341, 0.7306], ["O", 0.1228, 0.5792, 0.4843], ["O", 0.4075, 0.9304, 0.6834], ["O", 0.6109, 0.1549, 0.9774], ["Ti", 0.4909, 0.9545, 0.8227], ["Ti", 0.9219, 0.5895, 0.6021], ["Ti", 0.1895, 0.5191, 0.5374], ["O", 0.8292, 0.7486, 0.7867], ["N", 0.9856, 0.5552, 0.6583], ["O", 0.8194, 0.5817, 0.9407], ["O", 0.9116, 0.2922, 0.5874], ["O", 0.5366, 0.6137, 0.5146], ["O", 0.511, 0.1229, 0.8228], ["Ti", 0.3751, 0.1909, 0.8575], ["Ti", 0.3809, 0.6353, 0.8903], ["N", 0.8808, 0.9029, 0.51], ["O", 0.2046, 0.1992, 0.8796], ["O", 0.2442, 0.9979, 0.9337], ["Ti", 0.9766, 0.4396, 0.8223], ["Ti", 0.1146, 0.0951, 0.9145], ["O", 0.3555, 0.4316, 0.4968], ["O", 0.2227, 0.5676, 0.8786], ["O", 0.3467, 0.0077, 0.8595], ["O", 0.9301, 0.0442, 0.7552], ["Ti", 0.264, 0.3736, 0.7784], ["O", 0.867, 0.8248, 0.9661], ["O", 0.4944, 0.54, 0.8658], ["O", 0.0168, 0.3872, 0.887], ["N", 0.0367, 0.1277, 0.5132], ["O", 0.3236, 0.165, 0.6648], ["O", 0.4013, 0.9044, 0.9805], ["O", 0.6419, 0.74, 0.9595], ["Ti", 0.2022, 0.2451, 0.6911], ["Ti", 0.6223, 0.1194, 0.9206], ["Ti", 0.8879, 0.3105, 0.9116], ["O", 0.031, 0.9669, 0.8913], ["O", 0.6262, 0.3644, 0.8213], ["Ti", 0.4739, 0.7489, 0.5479], ["O", 0.1541, 0.3567, 0.5193], ["O", 0.1397, 0.4021, 0.8173], ["O", 0.7198, 0.1454, 0.5597], ["Ti", 0.7791, 0.2497, 0.8297], ["O", 0.6949, 0.3811, 0.5423], ["O", 0.4212, 0.341, 0.9746], ["O", 0.2754, 0.7922, 0.8763], ["N", 0.4798, 0.541, 0.6759], ["N", 0.0583, 0.5177, 0.5765], ["Ti", 0.7668, 0.7243, 0.9265], ["O", 0.0072, 0.0334, 0.6004], ["O", 0.7977, 0.846, 0.8738], ["O", 0.7762, 0.6261, 0.528], ["O", 0.705, 0.6461, 0.866], ["O", 0.1014, 0.3345, 0.6554], ["Ti", 0.1338, 0.4858, 0.634], ["O", 0.7647, 0.0268, 0.9309], ["Ti", 0.8965, 0.5021, 0.7094], ["O", 0.3471, 0.3592, 0.872], ["O", 0.3821, 0.5327, 0.9377], ["O", 0.1122, 0.7799, 0.8187], ["Ti", 0.3972, 0.0402, 0.6393], ["O", 0.241, 0.6884, 0.5415], ["Ti", 0.0862, 0.0666, 0.75], ["O", 0.2693, 0.3854, 0.7155], ["Ti", 0.9973, 0.1738, 0.6318], ["O", 0.6143, 0.7188, 0.7734], ["Ti", 0.1188, 0.6924, 0.8778], ["O", 0.5319, 0.8138, 0.8498], ["O", 0.9307, 0.7452, 0.589], ["Ti", 0.1837, 0.3857, 0.8878], ["N", 0.9559, 0.5261, 0.768], ["O", 0.16, 0.9292, 0.7198], ["Ti", 0.0214, 0.2803, 0.5367], ["Ti", 0.6687, 0.5436, 0.555], ["O", 0.1071, 0.142, 0.9747], ["O", 0.7587, 0.5372, 0.6107], ["Ti", 0.8707, 0.9935, 0.8837], ["O", 0.9231, 0.9023, 0.6683], ["Ti", 0.7165, 0.7407, 0.7309], ["O", 0.7907, 0.9466, 0.5984], ["O", 0.2888, 0.4799, 0.589], ["O", 0.1465, 0.7953, 0.6369], ["O", 0.6999, 0.1812, 0.7826], ["O", 0.1885, 0.3947, 0.9445], ["Ti", 0.2347, 0.9006, 0.8251], ["Ti", 0.3794, 0.5807, 0.6233], ["O", 0.8936, 0.3346, 0.9723], ["O", 0.1095, 0.8943, 0.5494], ["Ti", 0.7694, 0.0291, 0.766], ["N", 0.391, 0.8642, 0.5085], ["O", 0.4338, 0.7467, 0.9297], ["O", 0.3432, 0.5062, 0.7771], ["O", 0.3798, 0.7426, 0.6008], ["Ti", 0.3195, 0.8647, 0.7264], ["Ti", 0.682, 0.7815, 0.8276], ["O", 0.753, 0.9004, 0.7224], ["O", 0.8341, 0.3525, 0.7061], ["Ti", 0.395, 0.0222, 0.5428]]}, "structure_after_r2scan": {"lattice_angstrom": [[11.355, 0.0, 0.0], [0.0, 11.355, 0.0], [0.0, 0.0, 30.115]], "sites_fractional": [["Ga", 0.9651, 0.0088, 0.4731], ["In", 0.282, 0.2708, 0.4763], ["Ga", 0.0126, 0.481, 0.4581], ["In", 0.2306, 0.7545, 0.4768], ["Ga", 0.497, 0.9567, 0.4673], ["In", 0.7574, 0.2979, 0.4792], ["Ga", 0.4664, 0.5161, 0.4699], ["In", 0.7932, 0.7549, 0.4807], ["P", 0.1279, 0.35, 0.418], ["P", 0.395, 0.1195, 0.4271], ["P", 0.1008, 0.8836, 0.4285], ["P", 0.3687, 0.6432, 0.4218], ["P", 0.6019, 0.3865, 0.4293], ["P", 0.8605, 0.1391, 0.4262], ["P", 0.6294, 0.8471, 0.4269], ["P", 0.8898, 0.6222, 0.4234], ["Ga", 0.9936, 0.2425, 0.3763], ["In", 0.2478, 0.0011, 0.3803], ["Ga", 0.0021, 0.7517, 0.3776], ["In", 0.2485, 0.4991, 0.3766], ["Ga", 0.5005, 0.2472, 0.3784], ["In", 0.7436, 0.9963, 0.379], ["Ga", 0.4996, 0.7476, 0.3765], ["In", 0.7461, 0.5, 0.3783], ["P", 0.1144, 0.125, 0.3299], ["P", 0.3856, 0.375, 0.3299], ["P", 0.1144, 0.625, 0.3299], ["P", 0.3856, 0.875, 0.3299], ["P", 0.6144, 0.125, 0.3299], ["P", 0.8856, 0.375, 0.3299], ["P", 0.6144, 0.625, 0.3299], ["P", 0.8856, 0.875, 0.3299], ["Ga", 0.0, 0.0, 0.2828], ["In", 0.25, 0.25, 0.2828], ["Ga", 0.0, 0.5, 0.2828], ["In", 0.25, 0.75, 0.2828], ["Ga", 0.5, 0.0, 0.2828], ["In", 0.75, 0.25, 0.2828], ["Ga", 0.5, 0.5, 0.2828], ["In", 0.75, 0.75, 0.2828], ["P", 0.1144, 0.375, 0.2357], ["P", 0.3856, 0.125, 0.2357], ["P", 0.1144, 0.875, 0.2357], ["P", 0.3856, 0.625, 0.2357], ["P", 0.6144, 0.375, 0.2357], ["P", 0.8856, 0.125, 0.2357], ["P", 0.6144, 0.875, 0.2357], ["P", 0.8856, 0.625, 0.2357], ["Ga", 0.0, 0.25, 0.1885], ["In", 0.25, 0.0, 0.1885], ["Ga", 0.0, 0.75, 0.1885], ["In", 0.25, 0.5, 0.1885], ["Ga", 0.5, 0.25, 0.1885], ["In", 0.75, 0.0, 0.1885], ["Ga", 0.5, 0.75, 0.1885], ["In", 0.75, 0.5, 0.1885], ["P", 0.1144, 0.125, 0.1414], ["P", 0.3856, 0.375, 0.1414], ["P", 0.1144, 0.625, 0.1414], ["P", 0.3856, 0.875, 0.1414], ["P", 0.6144, 0.125, 0.1414], ["P", 0.8856, 0.375, 0.1414], ["P", 0.6144, 0.625, 0.1414], ["P", 0.8856, 0.875, 0.1414], ["Ga", 0.0002, 0.9961, 0.0937], ["In", 0.2461, 0.2539, 0.0967], ["Ga", 0.0022, 0.5017, 0.0949], ["In", 0.2509, 0.7473, 0.0908], ["Ga", 0.5032, 0.9975, 0.0952], ["In", 0.7522, 0.247, 0.0941], ["Ga", 0.5004, 0.5063, 0.0929], ["In", 0.7529, 0.747, 0.0918], ["P", 0.1175, 0.3802, 0.0481], ["P", 0.383, 0.1264, 0.0525], ["P", 0.1082, 0.8716, 0.0422], ["P", 0.392, 0.6287, 0.0406], ["P", 0.6259, 0.3844, 0.047], ["P", 0.8818, 0.1148, 0.0461], ["P", 0.6135, 0.876, 0.0464], ["P", 0.8992, 0.6246, 0.0441], ["Ga", 0.0022, 0.2476, 0.0068], ["In", 0.244, 0.0137, 0.0044], ["Ga", 0.993, 0.7551, 0.9885], ["In", 0.2778, 0.4709, 0.9979], ["Ga", 0.5052, 0.2475, 0.0112], ["In", 0.7642, 0.9723, 0.9969], ["Ga", 0.4928, 0.7759, 0.9905], ["In", 0.7776, 0.4863, 0.9973], ["N", 0.2851, 0.9716, 0.5946], ["Ti", 0.2197, 0.8133, 0.5869], ["Ti", 0.7731, 0.995, 0.6632], ["O", 0.3666, 0.2725, 0.7992], ["Ti", 0.0489, 0.8306, 0.6867], ["O", 0.2824, 0.1162, 0.523], ["O", 0.6254, 0.9955, 0.6422], ["O", 0.5161, 0.9896, 0.9005], ["O", 0.1599, 0.2125, 0.7514], ["O", 0.9246, 0.3706, 0.495], ["O", 0.6138, 0.4272, 0.9217], ["O", 0.1303, 0.0236, 0.8043], ["O", 0.8175, 0.0765, 0.834], ["O", 0.9037, 0.2932, 0.8056], ["Ti", 0.6505, 0.4919, 0.8681], ["N", 0.2472, 0.579, 0.6642], ["Ti", 0.4523, 0.3968, 0.9187], ["O", 0.0691, 0.1272, 0.6829], ["Ti", 0.6218, 0.5988, 0.6565], ["O", 0.1196, 0.2037, 0.5852], ["O", 0.5837, 0.8403, 0.5632], ["O", 0.4832, 0.0777, 0.5933], ["Ti", 0.1383, 0.0608, 0.5568], ["O", 0.5457, 0.5949, 0.5993], ["O", 0.5479, 0.037, 0.5181], ["O", 0.7516, 0.593, 0.7064], ["O", 0.9455, 0.1716, 0.9084], ["O", 0.3191, 0.7177, 0.7284], ["Ti", 0.3679, 0.9094, 0.9179], ["O", 0.5584, 0.3026, 0.7289], ["Ti", 0.7504, 0.2646, 0.5915], ["O", 0.8362, 0.1472, 0.6426], ["O", 0.8047, 0.4162, 0.8613], ["O", 0.0638, 0.7146, 0.9347], ["N", 0.3571, 0.9072, 0.7883], ["O", 0.4747, 0.2229, 0.9019], ["O", 0.6423, 0.9449, 0.8031], ["Ti", 0.6394, 0.9945, 0.5786], ["Ti", 0.3395, 0.5561, 0.7154], ["Ti", 0.6937, 0.2668, 0.6964], ["O", 0.7229, 0.1108, 0.7108], ["Ti", 0.9694, 0.6922, 0.7888], ["O", 0.6251, 0.7461, 0.675], ["Ti", 0.9296, 0.8914, 0.5686], ["O", 0.9875, 0.6098, 0.8474], ["O", 0.7256, 0.2289, 0.8919], ["Ti", 0.5354, 0.2656, 0.7866], ["O", 0.6547, 0.2987, 0.6397], ["O", 0.0159, 0.73, 0.7311], ["O", 0.1216, 0.5776, 0.486], ["O", 0.4024, 0.9371, 0.6858], ["O", 0.5973, 0.15, 0.9757], ["Ti", 0.4852, 0.9582, 0.8284], ["Ti", 0.9171, 0.5869, 0.6019], ["Ti", 0.1905, 0.515, 0.5382], ["O", 0.8218, 0.7547, 0.7862], ["N", 0.9796, 0.5522, 0.6582], ["O", 0.8072, 0.5831, 0.9403], ["O", 0.9127, 0.2884, 0.5857], ["O", 0.5327, 0.6106, 0.5165], ["O", 0.4965, 0.1276, 0.8243], ["Ti", 0.3603, 0.1959, 0.859], ["Ti", 0.371, 0.6369, 0.8911], ["N", 0.8793, 0.8994, 0.5098], ["O", 0.1924, 0.2037, 0.8819], ["O", 0.2292, 0.9951, 0.9351], ["Ti", 0.9639, 0.4411, 0.8229], ["Ti", 0.1022, 0.098, 0.9155], ["O", 0.3539, 0.4304, 0.498], ["O", 0.2139, 0.5712, 0.8784], ["O", 0.3285, 0.0135, 0.8611], ["O", 0.9209, 0.0446, 0.7563], ["Ti", 0.25, 0.377, 0.7783], ["O", 0.858, 0.8269, 0.966], ["O", 0.4854, 0.5407, 0.8672], ["O", 0.0057, 0.3885, 0.8876], ["N", 0.0376, 0.1237, 0.5116], ["O", 0.3136, 0.1678, 0.6643], ["O", 0.4009, 0.9162, 0.979], ["O", 0.6313, 0.7468, 0.9565], ["Ti", 0.1931, 0.2462, 0.6912], ["Ti", 0.6108, 0.1187, 0.9187], ["Ti", 0.8768, 0.3128, 0.9123], ["O", 0.0187, 0.9691, 0.8921], ["O", 0.6137, 0.3671, 0.823], ["Ti", 0.4659, 0.7447, 0.548], ["O", 0.1548, 0.3544, 0.5205], ["O", 0.1268, 0.4033, 0.8178], ["O", 0.7156, 0.1399, 0.5603], ["Ti", 0.7672, 0.2507, 0.8304], ["O", 0.6962, 0.3766, 0.5453], ["O", 0.411, 0.3428, 0.9758], ["O", 0.2648, 0.7968, 0.877], ["N", 0.4743, 0.5459, 0.679], ["N", 0.0572, 0.5193, 0.5771], ["Ti", 0.7594, 0.7275, 0.9259], ["O", 0.0065, 0.0275, 0.5993], ["O", 0.7886, 0.8469, 0.8732], ["O", 0.7728, 0.6197, 0.529], ["O", 0.6975, 0.6466, 0.865], ["O", 0.0958, 0.332, 0.6533], ["Ti", 0.1287, 0.4862, 0.6348], ["O", 0.7527, 0.0262, 0.93], ["Ti", 0.8877, 0.5058, 0.7101], ["O", 0.3352, 0.3626, 0.8742], ["O", 0.373, 0.5343, 0.9383], ["O", 0.0995, 0.7844, 0.8202], ["Ti", 0.3828, 0.0387, 0.6398], ["O", 0.2498, 0.6835, 0.5414], ["Ti", 0.0772, 0.0686, 0.7502], ["O", 0.258, 0.388, 0.7158], ["Ti", 0.9966, 0.1705, 0.6296], ["O", 0.6064, 0.7208, 0.7727], ["Ti", 0.1076, 0.6958, 0.8775], ["O", 0.5216, 0.8067, 0.8498], ["O", 0.927, 0.7417, 0.5895], ["Ti", 0.1722, 0.3926, 0.8892], ["N", 0.9437, 0.5276, 0.7691], ["O", 0.1542, 0.9299, 0.7211], ["Ti", 0.0214, 0.2767, 0.5354], ["Ti", 0.6661, 0.5379, 0.557], ["O", 0.1002, 0.146, 0.9752], ["O", 0.754, 0.5383, 0.6123], ["Ti", 0.8595, 0.9928, 0.8833], ["O", 0.919, 0.9, 0.6706], ["Ti", 0.7082, 0.7475, 0.7301], ["O", 0.7897, 0.9423, 0.5984], ["O", 0.2844, 0.4784, 0.5908], ["O", 0.1402, 0.7932, 0.6374], ["O", 0.6847, 0.1829, 0.7835], ["O", 0.1749, 0.4033, 0.9458], ["Ti", 0.2245, 0.9073, 0.8264], ["Ti", 0.3758, 0.5794, 0.6245], ["O", 0.8862, 0.3382, 0.9727], ["O", 0.108, 0.8873, 0.5487], ["Ti", 0.7608, 0.0335, 0.7668], ["N", 0.3887, 0.8624, 0.5091], ["O", 0.4155, 0.7496, 0.9318], ["O", 0.328, 0.5104, 0.7779], ["O", 0.3762, 0.7409, 0.6028], ["Ti", 0.3148, 0.8705, 0.7292], ["Ti", 0.6696, 0.7808, 0.827], ["O", 0.7407, 0.908, 0.7235], ["O", 0.821, 0.3594, 0.7075], ["Ti", 0.3937, 0.0174, 0.5438]]}, "definitions": "The barrier for holes is the channel's valence edge less the insulator's, and that for electrons is the insulator's conduction edge less the channel's. By our own rule, the glass's valence edge passes over one filled level for every 20 anions, which in oxides usually puts it 0.2 to 0.7 eV under the highest, and with nitrogen can put it further. Its conduction edge passes over up to as many empty levels that are spread over fewer than ten atoms.", "run_times": ["r²SCAN and HSE06 on the channel's crystal in our DFT code (8 atoms): 85 s on 16 vCPUs (Intel Xeon).", "melt, quench and vibrations of the glass with PET-MAD, 6 runs (105 atoms): 2,280 to 2,873 s each on 4 vCPUs (AMD EPYC).", "r²SCAN relaxation of the glass in our DFT code, 6 runs (105 atoms): 161 to 489 s each on 16 vCPUs (AMD EPYC).", "levels of the glass in our DFT code, once with HSE06 and twice with dielectric-dependent PBE0, 6 runs (105 atoms): 326 to 529 s each on 16 vCPUs (AMD EPYC, Intel Xeon).", "melt and quench of the insulator on the channel with PET-MAD, 10 runs (233 atoms): 961 to 1,650 s each on 16 vCPUs (AMD EPYC).", "r²SCAN relaxation of the stack in our DFT code, 10 runs (233 atoms): 138 to 471 s each on 16 vCPUs (AMD EPYC, Intel Xeon)."]}